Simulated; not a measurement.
{"formula": "La2Co2Si", "space_group": "C2/c", "property": "electric field gradients and quadrupole couplings", "method": {"name": "r²SCAN", "program": "dft", "known_error": "In our tests on 74 crystals, 83 quadrupole couplings of various elements lay typically 10% from the measured ones, and within 25% four times in five, though small ones can be far off."}, "notes": ["The gradients are for atoms at rest. Vzz is the tensor's principal value of largest size. A coupling is the size of eQVzz/h, for the isotope's tabulated quadrupole moment Q (Stone, IAEA, INDC(NDS)-0833, 2021).", "The remaining notes are on the crystal's structure and ground state.", "r²SCAN puts the magnetic metals Cr, Fe and Co too low in energy beside many of their compounds, so one that has been made can seem unstable, most of all where that element is among its competing phases."], "caution": "Some of these results are doubtful; see the notes after them.", "structure": {"cell": {"a": 9.579, "b": 5.852, "c": 7.411, "beta": 109.06}, "sites": [["La", "8f", 0.1536, 0.1365, 0.163], ["Co", "8f", 0.1137, 0.3633, 0.5159], ["Si", "4e", 0, 0.6031, 0.25]], "relaxed_in": "r²SCAN", "starting_structure": "a guess, made by putting other elements into a known structure and scaling its cell"}, "values": {"sites": {"La": {"Vzz_1e21_V_per_m2": -13.9, "asymmetry": 0.4, "isotope": "139La", "quadrupole_coupling_size_MHz": 69.3, "highest_NQR_line_MHz": 14.6}, "Co": {"Vzz_1e21_V_per_m2": 6.88, "asymmetry": 0.23, "Vzz_axis": "at 86° to its shortest bond (to Si)", "isotope": "59Co", "quadrupole_coupling_size_MHz": 69.8, "highest_NQR_line_MHz": 14.9}, "Si": {"Vzz_1e21_V_per_m2": -2.54, "asymmetry": 0.56}}}, "ground_state": {"method": "r²SCAN", "program": "dft", "energy_above_hull_meV_per_atom": 136, "magnetic_order": "none"}, "notes_on_the_results": {"notes": ["By Löwdin's projections, Co's d orbitals hold 7.99 electrons, and dxy + dx²−y² − (dxz + dyz)/2 − dz² is −0.13, with z along the axis of Vzz. These counts move charge from anions to cations, so they compare only between sites with like neighbours, and to about 0.03 electron. A positive imbalance makes Vzz more positive, but uneven p orbitals, which aren't counted, often outweigh it.", "At La and Si, a coarser mesh of k-points may change the gradient by up to a quarter, or by 0.04 × 10²¹ V/m² where it is small.", "The remaining notes are on the crystal's structure and ground state.", "Another structure of this formula, one from Alexandria in space group R-3m, lies 43 meV per atom below the crystal."]}, "run_times": {"this_property": ["r²SCAN single point with electric field gradients, 2 runs (10 atoms): 14 s (980 k-points) and 72 s (1,920 k-points) on 16 vCPUs.", "r²SCAN single point (10 atoms, 486 k-points): 10 s on 16 vCPUs (AMD EPYC).", "Together these used 26 vCPU-minutes."]}}